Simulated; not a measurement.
{"formula": "Ni3V2O8", "space_group": "Cmce", "property": "the elastic constants, and the bulk, shear and Young's moduli", "method": {"name": "small strains, starting from the crystal as relaxed in r²SCAN+D3", "program": "our DFT code", "run_in": "r²SCAN+D3", "as_run": ["Our DFT code strained the relaxed crystal, in r²SCAN+D3."], "in_general": "The cell is strained slightly along each independent direction, its atoms are relaxed, and the elastic constants are read from the stresses, in the ground state's own method and magnetic order. The moduli are Hill's means for a dense polycrystal at 0 K. They say how a perfect crystal gives at first, and nothing of when it yields or breaks. Our DFT code, VASP or ABINIT gives the forces and stresses, and our own scripts fit the constants to them. Outside our DFT code they also relax the atoms, and they correct VASP's stress for its cutoff."}, "notes": ["Our DFT code strained the relaxed crystal, in r²SCAN+D3."], "structure": {"cell": {"a": 5.858, "b": 11.338, "c": 8.168}, "sites": [["Ni", "4a", 0, 0, 0], ["Ni", "8e", 0.25, 0.1301, 0.25], ["V", "8f", 0, 0.1247, 0.6184], ["O", "8f", 0, -0.0002, 0.2459], ["O", "8f", 0, 0.248, 0.2319], ["O", "16g", 0.2369, 0.1189, 0.4977]], "relaxed_in": "r²SCAN+D3", "starting_structure": "a measured one from the Crystallography Open Database"}, "values": {"bulk_modulus_in_GPa": 152, "shear_modulus_in_GPa": 72, "Young's_modulus_in_GPa": 188}, "notes_on_the_results": {"notes": ["Elastic constants in GPa (atoms relaxed under strains of about 1%, x along a and y in the plane of a and b, averaged over magnetic domains): C₁₁ = 242, C₁₂ = 104, C₁₃ = 101, C₂₂ = 264, C₂₃ = 102, C₃₃ = 248, C₄₄ = 65.7, C₅₅ = 77.5, C₆₆ = 71.0.", "A polycrystal, by Hill's mean: bulk modulus 152 GPa, shear modulus 72.5 GPa, Young's modulus 188 GPa, Poisson's ratio 0.29."]}, "run_times": {"this_calculation": ["Our DFT code, r²SCAN+D3 relaxation in a fixed cell for the elastic constants, 9 runs (26 atoms, 72 k-points, spin-polarised): from 21 s (2 steps) to 1.9 min (4 steps) on 16 vCPUs, summing to 7.3 min."]}}